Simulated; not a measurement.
{"formula": "TaNb14Sn", "space_group": "P4/mmm", "property": "Mössbauer parameters", "of": {"nucleus": "119Sn"}, "method": {"name": "r²SCAN", "program": "dft", "known_error": "In our tests its isomer shifts missed 27 measured ones by 0.12 mm/s on average, and its splittings were typically a quarter off, and too large for tin(II)."}, "notes": ["The parameters are for atoms at rest. Velocities are for the γ ray of 23.87 keV. The splitting has the sign of eQVzz, for the excited level's tabulated quadrupole moment Q of −132 mb (Stone, IAEA, INDC(NDS)-0833, 2021).", "The isomer shift is against CaSnO₃ or SnO₂, from the density at the nucleus by a straight line that is fitted to the measured shifts of 27 sites. How well it ranks similar crystals hasn't been tested.", "Spin–orbit coupling is left out, which can move the gradients at and beside Ta and Sn. In our tests it moved some heavy elements' by next to nothing, and Bi's in Bi₂Se₃ by over half."], "values": {"sites": {"Sn": {"isomer_shift_mm_per_s": 1.43, "quadrupole_splitting_mm_per_s": 0.06, "Vzz_1e21_V_per_m2": -0.7, "asymmetry": 0, "Vzz_axis": "along c"}}}, "structure": {"cell": {"a": 6.633, "c": 6.644}, "sites": [["Ta", "1a", 0, 0, 0], ["Nb", "1b", 0, 0, 0.5], ["Nb", "1d", 0.5, 0.5, 0.5], ["Nb", "2e", 0, 0.5, 0.5], ["Nb", "2f", 0, 0.5, 0], ["Nb", "8r", 0.2448, 0.2448, 0.2561], ["Sn", "1c", 0.5, 0.5, 0]], "relaxed_in": "r²SCAN", "starting_structure": "a calculated one from the Alexandria database"}, "ground_state": {"method": "r²SCAN", "program": "dft", "energy_above_hull_meV_per_atom": 35, "magnetic_order": "none"}, "notes_on_the_results": {"notes": ["By Löwdin's projections, Sn's valence shell holds 1.20 s and 3.01 p electrons, of which the p orbital along the axis of Vzz holds 1.01 electrons, and the two across it 1.00 each on average. These counts move charge from anions to cations, so they compare only between sites with like neighbours, and to about 0.03 electron. In our tests an imbalance of under 0.2 electron followed the gradient poorly. In a few test crystals an s electron was worth about +3.6 mm/s of shift, and a p electron −0.4."]}, "run_times": {"this_property": ["r²SCAN single point with electric field gradients (16 atoms, 640 k-points): 8 s on 16 vCPUs (AMD EPYC).", "r²SCAN single point with electric field gradients (16 atoms, 320 k-points): 21 s on 4 vCPUs (AMD EPYC).", "r²SCAN single point (16 atoms, 686 k-points): 13 s on 16 vCPUs (AMD EPYC).", "Together these used 7.0 vCPU-minutes."]}}